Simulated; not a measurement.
{"formula": "V3OF11", "space_group": "P1", "property": "band gap", "method": {"name": "HSE06, without phonons or spin–orbit coupling", "program": "dft", "known_error": "In our tests on seven magnetic oxides of Ti or V, HSE06's gap was 0.9 to 2.2 eV wider than the measured one."}, "notes": ["The least direct gap is taken within one spin.", "Excitations within a partly filled d shell can absorb light far below this gap.", "Coordinates of k are in the reciprocal axes of the conventional cell.", "The remaining notes are on the crystal's structure and ground state.", "r²SCAN+U+rVV10 can choose the wrong magnetic order, or give one to a crystal that really has none.", "A U can give moments to a compound with one d electron that really has none, as it does the metal SrVO₃, and VO₂, whose ions really pair."], "caution": "The crystal's structure or ground state is in some doubt; see the notes after the results.", "values": {"band_gap_eV": 2.95, "gap_type": "indirect", "valence_top_at": "zone-boundary point k = (0.5, 0.5, −0.5)", "conduction_bottom_at": "zone-boundary point k = (0, 0, 0.5)", "least_direct_gap_eV": 2.98, "least_direct_gap_at": "zone-boundary point k = (0.5, 0, −0.5)", "sizes_of_the_largest_moments_within_atomic_spheres_μB": {"V": 0.74}}, "structure": {"cell": {"a": 4.86, "b": 5.404, "c": 7.503, "alpha": 99.9, "beta": 111.97, "gamma": 91.61}, "sites": [["V", "1a", 0, 0, 0], ["V", "1a", 0.0472, 0.194, 0.6479], ["V", "1a", 0.5, 0.5625, 0.3033], ["O", "1a", 0.2978, 0.3128, 0.1614], ["F", "1a", -0.2108, 0.4089, 0.4809], ["F", "1a", 0.2769, 0.8055, 0.1664], ["F", "1a", 0.338, 0.6412, 0.4724], ["F", "1a", 0.2488, -0.0006, 0.8412], ["F", "1a", 0.2369, 0.4663, 0.8094], ["F", "1a", 0.264, 0.1435, 0.5076], ["F", "1a", 0.7834, 0.9245, 0.5003], ["F", "1a", 0.8197, 0.0938, 0.1528], ["F", "1a", 0.7515, 0.6126, 0.1946], ["F", "1a", 0.8011, 0.7283, 0.8447], ["F", "1a", 0.7984, 0.198, 0.8195]], "relaxed_in": "r²SCAN+U+rVV10 (U = 1 eV on V)", "starting_structure": "a calculated one from the Materials Project"}, "ground_state": {"method": "r²SCAN+U+rVV10", "program": "dft", "energy_above_hull_meV_per_atom": 35, "band_gap_eV": 1.19, "magnetic_order": "ferromagnetic", "kind_of_order_is_decided_in_this_method": false}, "notes_on_the_results": {"notes": ["Both edges belong to the majority spin.", "The remaining notes are on the crystal's structure and ground state.", "The crystal's relaxation moved far from the starting structure.", "Another structure of this formula, one from the Materials Project in space group Pc, lies 33 meV per atom below the crystal.", "The magnetic order is undecided, since the lowest states are too close to rank with confidence."]}, "run_times": {"this_property": ["HSE06 single point with band energies (15 atoms, 48 k-points, bands at 7 k-points, spin-polarised): 1.7 min on 16 vCPUs (Intel Xeon)."]}}